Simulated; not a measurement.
{"formula": "Ag6SiO4(SO4)", "space_group": "I4_1/amd", "property": "dielectric response", "method": {"name": "r²SCAN perturbation theory, at 0 K", "program": "dft", "known_error": "In our tests against measurements, in r²SCAN, electronic permittivities were typically 5% off (81 crystals)."}, "notes": ["The remaining notes are on the crystal's structure and ground state.", "r²SCAN puts Cu's and Ag's filled d levels too high, so such a compound's gap is typically 0.8 to 1.5 eV too narrow, and can close."], "values": {"static_permittivity": null, "electronic_permittivity": null, "ionic_permittivity": null, "refractive_index": null, "principal_refractive_indices": null, "birefringence": null, "reflectance_below_the_gap": null, "electronic_polarisability_Å3_per_formula_unit": null, "static_permittivity_tensor": null, "electronic_permittivity_tensor": null, "born_charges_e": null, "infrared_active_frequencies_cm-1": null, "permittivity_that_each_adds": null, "other_optical_frequencies_cm-1": null, "highest_polar_longitudinal_frequency_cm-1": null}, "structure": {"origin_choice": 2, "cell": {"a": 6.932, "c": 18.061}, "sites": [["Ag", "8e", 0, 0.25, 0.1094], ["Ag", "16f", 0.2068, 0, 0], ["Si", "4a", 0, 0.75, 0.125], ["S", "4b", 0, 0.25, 0.375], ["O", "16h", 0, 0.0543, 0.8237], ["O", "16h", 0, 0.0749, 0.4224]], "relaxed_in": "r²SCAN", "starting_structure": "a measured one from the Crystallography Open Database"}, "ground_state": {"method": "r²SCAN", "program": "dft", "energy_above_hull_meV_per_atom": 0, "magnetic_order": "none"}, "notes_on_the_results": {"notes": ["The numbers that follow are only as calculated, and are too unsure to count as results. In r²SCAN the gap is only 0.09 eV, which is too small for us to rely on the response to a field.", "Electronic permittivity ε∞, with the ions held: 4.75 in the plane of a and b and 4.65 along c, with a mean of 4.72. Well below the gap and above the vibrations, the mean gives a refractive index of 2.172, and the birefringence is 0.024, with the lower index for a field along c.", "Born charges in e, as means over directions: Ag1 +1.51 (principal values +1.32, +1.43 and +1.78), Ag2 +1.17 (principal values +0.56, +1.20 and +1.77), Si +2.32 (principal values +1.75, +1.75 and +3.46), S +3.91 (principal values +3.31, +4.21 and +4.21), O1 −1.65 (principal values −2.02, −1.50 and −1.44), O2 −1.83 (principal values −2.74, −1.59 and −1.17).", "Static permittivity, with the ions free and the cell held: 8.87 in the plane of a and b and 8.49 along c, with a mean of 8.74. Of the 4.03 that the ions add to the mean permittivity, 1.25 comes from the vibration at 161 cm⁻¹ (kinetic energy 66% O, 20% S and 14% Ag) and 0.41 from that at 122 cm⁻¹ (44% O, 36% Ag and 20% S). The lowest vibration that adds 0.1 or more is at 73 cm⁻¹ (65% Ag and 23% O), and adds 0.16. The polar vibrations' mean frequency, weighted by what each adds and taken over inverse squares, is 142 cm⁻¹.", "Optical vibrations at Γ, without the longitudinal shift, run from 46 to 1092 cm⁻¹, and number 93. The lowest optical vibration's kinetic energy is 89% Ag and 11% O, and the highest one's 57% O and 42% S. With the field that a long polar wave brings, the highest frequency in any direction is 1092 cm⁻¹."]}, "run_times": {"this_property": ["r²SCAN DFPT Γ-point phonons, permittivity and Born charges with their ground state (32 atoms, 100 k-points, 240-point k-mesh for the field's response in a reduced basis): 19 min on 32 vCPUs (AMD EPYC)."]}}